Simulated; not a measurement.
{"formula": "C11H11ClN2O2S", "space_group": "P-1", "property": "relaxed structure and formation energy", "method": {"name": "r²SCAN+rVV10", "program": "dft", "known_error": "On molecular and organic crystals with hydrogen in our tests, none with a Hubbard U, it put 14 formation energies 0.1 eV per atom below their measured enthalpies, and made volumes 5% too small, on average. Its competing phases and elements may have used any of our builds. Put on one zero, their energies agreed within 0.13 meV per atom in nine of ten, but about one magnetic run in fifty ended in another state."}, "notes": ["The hull is built from a list of measured and predicted phases of these elements, in the same method. Most of those were relaxed by a learned potential and then loosely by DFT, which in a few left the potential's cell as it was.", "The formation energy leaves out zero-point energy, which matters with so much hydrogen, and in our tests those of compounds rich in N–H bonds lay 0.06 to 0.19 eV per atom below their measured enthalpies.", "The cohesive energy is relative to free atoms, and not to free molecules.", "An organic compound can lie far above the hull and still keep, since its bonds change only over high barriers.", "The groups are judged by their atoms' distances, and leave out bonds to metals.", "A label such as C1 counts that element's sites, in the structure's order.", "The formation energy is relative to graphite, H₂ molecules, O₂ molecules, N₂ molecules, orthorhombic S₈ and Cl₂ molecules.", "Our list of phases has no other structure of this formula, so none was compared.", "In a crystal of molecules, the gap in r²SCAN+rVV10 was typically 35 to 45% narrower than by G₀W₀ in our tests."], "values": {"formation_energy_eV_per_atom": -0.152, "energy_above_hull_meV_per_atom": 290, "cohesive_energy_eV_per_atom": 4.8, "band_gap_eV": 3.16, "gap_is_direct": false, "least_direct_gap_eV": 3.2, "density_g_per_cm3": 1.58, "volume_Å3_per_atom": 10.15, "magnetic_order": "none", "covalent_groups_of_non_metals_per_formula_unit": {"C11H11ClN2O2S": 1}, "dimensions_of_bonding": 0, "is_polar": false, "nearest_neighbours_Å": {"H–N": 1.01, "C–H": 1.08, "C–N": 1.32, "C–O": 1.35, "C–C": 1.36, "C–S": 1.72, "C–Cl": 1.74}, "neighbours": {"C1 and C3": "1 O at 1.35 Å and 2 C at 1.38 to 1.41 Å", "C2 and C5": "1 H at 1.08 Å and 2 C at 1.38 to 1.41 Å (C–C–C 120 to 122°)", "C4 and C8": "3 H at 1.09 Å and 1 O at 1.43 Å", "C6": "3 C (1 at 1.39, 1 at 1.41 and 1 at 1.47 Å)", "C7": "2 C at 1.39 Å (122° apart) and 1 Cl at 1.74 Å", "C9": "2 C at 1.36 and 1.47 Å and 1 N at 1.38 Å", "C10": "1 H at 1.08 Å, 1 C at 1.36 Å and 1 S at 1.72 Å (C–C–S 110°)", "C11": "2 N at 1.32 and 1.35 Å (124° apart) and 1 S at 1.75 Å", "H1, H2, H3, H4, H5, H6, H7, H8 and H9": "1 C at 1.08 to 1.09 Å", "H10": "1 N at 1.01 Å, facing 1 O at 2.22 Å (N–H···O 162°)", "H11": "1 N at 1.03 Å, facing 1 N at 1.94 Å (N–H···N 175°)", "O1 and O2": "2 C at 1.35 to 1.43 Å (117° apart)", "N1": "2 C at 1.32 and 1.38 Å (111° apart)", "N2": "2 H at 1.01 and 1.03 Å (117° apart) and 1 C at 1.35 Å", "S": "2 C at 1.72 and 1.75 Å (89° apart)", "Cl": "1 C at 1.74 Å"}, "lowest_mixture_of_other_formulas": [{"formula": "C", "share_of_atoms": 0.387}, {"formula": "NH4Cl", "space_group": "P-43m", "share_of_atoms": 0.214, "formation_energy_eV_per_atom": -0.706, "structure_is_from": "the Materials Project"}, {"formula": "H2O", "space_group": "R-3", "share_of_atoms": 0.143, "formation_energy_eV_per_atom": -1.067, "structure_is_from": "the Materials Project"}, {"formula": "(NH4)2CO3·H2O", "space_group": "Pnma", "share_of_atoms": 0.101, "formation_energy_eV_per_atom": -0.855, "structure_is_from": "OQMD"}, {"formula": "(NH4)2S5", "space_group": "P2_1/c", "share_of_atoms": 0.089, "formation_energy_eV_per_atom": -0.3, "structure_is_from": "the Materials Project"}, {"formula": "(NH4)2S", "space_group": "Fm-3m", "share_of_atoms": 0.066, "formation_energy_eV_per_atom": -0.377, "structure_is_from": "OQMD"}], "energy_above_that_mixture_meV_per_atom": 290}, "structure": {"cell": {"a": 7.053, "b": 8.519, "c": 10.881, "alpha": 105.69, "beta": 111.46, "gamma": 96.72}, "sites": [["C", "2i", 0.0244, 0.2226, 0.2431], ["C", "2i", 0.0428, 0.0715, 0.7854], ["C", "2i", 0.0617, 0.0627, 0.1969], ["C", "2i", 0.0485, 0.4944, 0.2241], ["C", "2i", 0.1068, 0.755, 0.6886], ["C", "2i", 0.1778, 0.052, 0.7168], ["C", "2i", 0.2029, 0.8907, 0.6664], ["C", "2i", 0.2561, 0.8989, 0.102], ["C", "2i", 0.2822, 0.2028, 0.7045], ["C", "2i", 0.2961, 0.2179, 0.5865], ["C", "2i", 0.4473, 0.4739, 0.7925], ["H", "2i", 0.0218, 0.1963, 0.8239], ["H", "2i", 0.1192, 0.5369, 0.8427], ["H", "2i", 0.0792, 0.5657, 0.3322], ["H", "2i", 0.1349, 0.6328, 0.6507], ["H", "2i", 0.1362, 0.5695, 0.1869], ["H", "2i", 0.1193, 0.798, 0.0255], ["H", "2i", 0.2383, 0.1239, 0.4839], ["H", "2i", 0.3307, 0.8683, 0.1972], ["H", "2i", 0.368, 0.917, 0.0569], ["H", "2i", 0.3721, 0.2889, 0.1355], ["H", "2i", 0.425, 0.3553, 0.0109], ["O", "2i", 0.1241, 0.3454, 0.2153], ["O", "2i", 0.1976, 0.0544, 0.1353], ["N", "2i", 0.3675, 0.3477, 0.8208], ["N", "2i", 0.4641, 0.3687, 0.1147], ["S", "2i", 0.4169, 0.4215, 0.6181], ["Cl", "2i", 0.3567, 0.8487, 0.5731]], "relaxed_in": "r²SCAN+rVV10", "before_relaxation": {"source": "a measured one from the Crystallography Open Database", "space_group": "P-1", "cell": {"a": 7.24, "b": 8.661, "c": 11.059, "alpha": 107.84, "beta": 106.72, "gamma": 97.73}, "sites": [["C", "2i", 0.0253, 0.2159, 0.2484], ["C", "2i", 0.0344, 0.0759, 0.7854], ["C", "2i", 0.0658, 0.0597, 0.1989], ["C", "2i", 0.0666, 0.495, 0.251], ["C", "2i", 0.1069, 0.7659, 0.6834], ["C", "2i", 0.1717, 0.061, 0.7169], ["C", "2i", 0.2022, 0.9035, 0.6653], ["C", "2i", 0.2624, 0.9029, 0.0938], ["C", "2i", 0.2732, 0.2126, 0.7049], ["C", "2i", 0.2842, 0.2313, 0.5911], ["C", "2i", 0.4424, 0.4782, 0.7947], ["H", "2i", 0.0106, 0.1802, 0.8211], ["H", "2i", 0.0702, 0.5247, 0.8036], ["H", "2i", 0.082, 0.5411, 0.3451], ["H", "2i", 0.1327, 0.6619, 0.6495], ["H", "2i", 0.1481, 0.5723, 0.2297], ["H", "2i", 0.1485, 0.8145, 0.0314], ["H", "2i", 0.231, 0.1472, 0.5057], ["H", "2i", 0.3214, 0.8757, 0.1718], ["H", "2i", 0.3576, 0.9161, 0.0505], ["H", "2i", 0.4138, 0.2902, 0.136], ["H", "2i", 0.4521, 0.3457, 0.0286], ["O", "2i", 0.1256, 0.3414, 0.2239], ["O", "2i", 0.2022, 0.055, 0.135], ["N", "2i", 0.3634, 0.3542, 0.8224], ["N", "2i", 0.463, 0.3671, 0.112], ["S", "2i", 0.4097, 0.4315, 0.6241], ["Cl", "2i", 0.3644, 0.8679, 0.5755]]}}, "measured": ["Measured at an unlisted temperature: a = 7.240 Å, b = 8.661 Å, c = 11.059 Å, α = 107.84°, β = 106.72° and γ = 97.73° (Acta Crystallographica C, 2002; COD 2012573). The relaxed volume is 7.3% smaller. In the measured cell, the relaxed fractional coordinates put every atom but H within 0.29 Å of its measured place, and every H within 0.45 Å. A measured place of H is often rough, above all where it was found with X-rays, which hardly see H and put it too near the atom that it is bonded to."], "notes_on_the_results": {"notes": ["DFT reaches this structure both by itself and after a learned potential has taken the relaxation's first steps. No distortion of lower symmetry was looked for, except any that an order of spins or orbitals brings, so the crystal may be unstable against one.", "Its volume ends 7% smaller than in the measured structure from which it began. The calculation leaves out thermal and zero-point expansion.", "The strongest bonds, judged by their lengths, form separate C₁₁H₁₁O₂N₂SCl groups, and the shortest contact between those is H–N at 1.94 Å. Between atoms other than H it is N–N at 2.96 Å.", "No moments survive from a start with parallel spins.", "The band gap is indirect, from the zone-boundary point k = (0, 0, 0.5) to a point near k = (0.38, −0.13, 0.12). The least direct gap lies at a point near k = (0.22, −0.16, 0.4). Here k is in the reciprocal axes of the conventional cell."]}, "run_times": {"relaxation_and_ground_state": ["The learned potential PET-MAD, first guess at the structure, which DFT may not use (56 atoms): 47 s on 4 vCPUs (AMD EPYC).", "r²SCAN+rVV10 single point, 2 runs (56 atoms, spin-polarised): 20 s (18 k-points) and 24 s (20 k-points) on 16 vCPUs (Intel Xeon).", "r²SCAN+rVV10 relaxation, 5 runs (56 atoms): from 9 s (12 k-points, 2 steps) to 74 s (18 k-points, 17 steps) on 16 vCPUs (Intel Xeon), summing to 2.7 min.", "r²SCAN+rVV10 single point with band energies, 2 runs (56 atoms, 24 k-points): 19 s (bands at 23 k-points) and 39 s (bands at 86 k-points) on 16 vCPUs (Intel Xeon).", "Together these used 74 vCPU-minutes."]}}